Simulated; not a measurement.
{"material": "amorphous SiO₂/largely crystalline HfO₂ with an oxide layer of 75% Ca and 25% P", "family": "dipole layers between amorphous silica and largely crystalline hafnia", "design": {"dopant": "P", "codopant": "Ca", "share": 75}, "added_cations_1e14_per_cm2": {"Ca": 5.44, "P": 1.81}, "method": "Learned potentials made this structure. NEP89 quenched the two films, and PET-MAD relaxed them, and then, with every mass set to 25 u, melted the middle of the stack at 5000 K, held it at 3200 K for 4.5 ps, cooled it to 1400 K in 9 ps and then to 100 K, and relaxed it. r²SCAN at 500 eV (PAW, Γ point, dipole correction) then relaxed it for up to 12 steps, towards 0.12 eV/Å. Atoms tagged 0 stayed where the potentials put them, and those tagged 2 moved as one body. The undoped stacks' and crystalline oxides' values were calculated beforehand in the DFT code, with the same PAW files. A threshold shift is the vacuum step of a blank, which is the same stack with a layer of HfO₂, less this stack's. In trials with P alone, no chain of bonds joined the silica to the hafnia in 3 of 16 cells. The shift of such a cell is that of two separate faces with the oxide between them, and not of a bonded gate stack.", "check_against_measurements": "This method missed its check: for six elements, differences between mean shifts were 0.32 V off, where 0.25 was allowed and predicting no change gives 0.44. That supports a large change's direction, and not its size. The other quantities are unchecked. No measured shift was compared for Ca. No measured shift was compared for P.", "limits": "There is no silicon channel, gate metal or fixed charge, and the layer was put at the interface by hand. The potentials have no explicit long-range electrostatics. PET-MAD's energies favour large dipoles more than r²SCAN's do, so it probably exaggerates differences between layers. The slab's free faces can set its gap. The melt's height is fixed by an assumed volume for each oxide, which the added thickness mostly repeats.", "note": "This is one small glass. Its step scatters from glass to glass by 0.6 to 1.2 V, depending on the layer, so only the mean of many is a prediction. A state's shares are as the DFT code divides it among the atoms, and another division would give other shares.", "zero_of_the_shifts": "The blank only adds HfO₂ to HfO₂, which should shift nothing, yet its vacuum step lies 0.26 ± 0.05 V from that of the stack with no layer, for an unknown cause. So the zero of these shifts is unsure by about that much, and those from the blank were mostly more negative than the measured ones.", "threshold_shift_of_all_cells_V": {"mean": -0.69, "standard_error": 0.088, "cells": 128, "mean_from_the_stack_with_no_layer": -0.425}, "r2SCAN": {"vacuum_step_hafnia_less_silica_eV": -2.113, "slab_gap_eV": 3.222, "highest_filled_state_shares": {"O": 0.94, "Si": 0.05, "Hf": 0.0, "P": 0.0, "Ca": 0.01}, "lowest_empty_state_shares": {"O": 0.39, "Si": 0.0, "Hf": 0.61, "P": 0.0, "Ca": 0.0}, "threshold_shift_V": 0.433, "largest_force_left_eV_per_angstrom": 1.041, "dopants": {"Ca": {"effective_coordination_number": 5.05, "oxygen_bond_angstrom": 2.4, "share_of_its_oxygens_on_Si": 0.52, "share_of_its_oxygens_on_Hf": 0.33}, "P": {"effective_coordination_number": 3.96, "oxygen_bond_angstrom": 1.553, "share_of_its_oxygens_on_Si": 0.0, "share_of_its_oxygens_on_Hf": 0.62}}, "Si_O_Si_bridges": 44, "oxygens_on_one_Si": 7, "O_O_bonds": 0}, "structure_from_the_learned_potentials": {"cell_angstrom": [10.5, 10.5, 29.0], "elements": "O O Si O O Si O Si Si O O O Si O O O O O O O O O O Si O O O O O Si Si O Si Si O O O O Si O O O O Si Si O Si Si Si O O Si Si O Si O O O Si O O O Si O Si O O Si O O O Si O O Hf O O O Hf O Hf O O O O O O Hf O O Hf O O O O O Hf O Hf O Hf O Hf O Hf Hf O Hf Hf Hf O Hf O O Hf O O Hf O Hf O Hf O O O O O O O O Hf Hf O Hf O O O O Hf O Hf O O O P O O Ca O Ca Ca P Ca O O O Ca O O O Ca O O", "tags": "1011100100000111101111000110011001011110001000101000001011010010000110101212212112111221121111211222112222122221212121221122122111121112222112121111111111111111111", "positions_angstrom": [[1.47, 6.451, 14.331], [4.267, 9.809, 8.704], [3.793, 1.11, 11.339], [4.17, 2.614, 11.753], [3.868, 8.311, 12.842], [1.011, 0.326, 6.657], [6.202, 9.382, 6.784], [6.57, 10.472, 11.835], [4.406, 6.244, 7.125], [1.91, 1.123, 5.555], [3.037, 5.492, 7.516], [6.726, 3.792, 5.096], [10.164, 8.204, 6.544], [1.252, 6.553, 9.737], [6.478, 10.437, 13.429], [2.919, 0.309, 12.473], [8.001, 4.754, 12.047], [7.624, 4.59, 7.514], [2.482, 9.147, 10.494], [5.122, 0.2, 11.138], [5.383, 4.841, 12.246], [2.94, 1.138, 9.962], [8.337, 10.475, 7.774], [10.288, 6.881, 9.085], [7.386, 8.302, 8.823], [1.783, 3.986, 9.23], [9.792, 0.221, 10.771], [5.408, 3.419, 7.378], [9.9, 5.67, 8.079], [2.748, 9.175, 12.137], [7.684, 7.851, 10.332], [10.489, 1.35, 7.362], [3.357, 1.663, 6.082], [1.559, 5.093, 10.386], [8.288, 2.269, 6.442], [0.19, 4.9, 11.215], [2.875, 5.011, 11.33], [7.377, 9.08, 11.358], [0.611, 7.571, 13.695], [9.252, 4.658, 5.592], [2.946, 2.609, 7.363], [0.332, 9.541, 5.931], [9.604, 7.936, 13.825], [2.288, 4.052, 7.691], [7.985, 3.82, 6.124], [8.599, 2.178, 9.078], [8.893, 1.505, 10.583], [4.647, 9.438, 7.163], [2.787, 10.177, 9.254], [0.233, 6.815, 5.909], [1.908, 10.267, 7.881], [6.268, 4.406, 8.367], [8.918, 1.454, 7.68], [4.84, 5.424, 5.76], [3.879, 4.135, 12.262], [10.433, 8.205, 8.158], [1.259, 8.774, 12.801], [6.478, 4.095, 9.932], [7.622, 9.087, 7.437], [9.206, 7.231, 10.273], [4.16, 0.255, 6.31], [5.475, 5.844, 8.334], [9.565, 4.152, 12.094], [4.175, 7.852, 6.916], [10.364, 5.351, 6.547], [8.543, 8.26, 6.384], [1.026, 4.237, 6.69], [6.63, 5.088, 11.22], [9.93, 4.333, 13.623], [4.233, 2.712, 5.166], [9.538, 2.675, 11.509], [5.255, 3.833, 5.781], [8.33, 2.967, 18.819], [6.685, 0.787, 23.844], [6.616, 2.434, 19.721], [6.688, 4.286, 23.854], [1.434, 0.785, 23.844], [7.891, 0.572, 19.507], [2.73, 9.527, 23.475], [10.474, 9.529, 18.377], [6.832, 6.182, 19.82], [9.455, 2.534, 22.085], [5.482, 0.731, 20.277], [5.558, 9.529, 18.117], [5.946, 4.357, 20.128], [9.127, 7.786, 23.896], [6.733, 6.033, 21.892], [4.03, 4.08, 17.613], [2.883, 4.048, 19.61], [6.73, 9.536, 21.887], [1.9, 5.91, 19.667], [2.726, 0.944, 19.434], [2.758, 7.768, 19.761], [5.485, 7.738, 20.198], [6.734, 2.543, 21.89], [4.14, 7.782, 16.125], [9.686, 4.294, 18.145], [1.482, 6.031, 21.892], [2.732, 2.53, 23.478], [6.686, 7.788, 23.845], [6.649, 9.512, 19.814], [7.639, 2.562, 14.964], [7.981, 9.533, 23.47], [4.202, 9.529, 22.085], [0.068, 0.784, 22.37], [7.982, 2.532, 23.474], [8.284, 5.486, 16.732], [7.982, 6.033, 23.477], [2.731, 6.028, 23.48], [0.067, 7.783, 22.371], [3.875, 7.78, 23.902], [4.224, 0.57, 17.989], [3.88, 4.279, 23.904], [5.15, 4.358, 16.054], [5.316, 7.781, 22.374], [0.342, 7.778, 20.282], [4.204, 6.031, 22.091], [9.57, 0.918, 18.526], [1.434, 7.78, 23.847], [0.071, 4.284, 22.375], [0.492, 6.052, 18.166], [1.653, 9.517, 19.652], [9.126, 0.781, 23.896], [9.453, 9.535, 22.079], [8.657, 5.725, 19.241], [3.874, 0.775, 23.898], [1.484, 2.54, 21.891], [5.167, 2.434, 18.328], [2.896, 9.461, 17.988], [3.511, 5.964, 18.192], [4.19, 7.862, 18.037], [5.321, 4.283, 22.378], [4.217, 1.006, 16.151], [1.589, 2.562, 19.838], [0.325, 4.3, 20.164], [4.207, 2.533, 22.091], [1.48, 9.531, 21.888], [9.13, 4.282, 23.898], [5.316, 0.781, 22.372], [8.037, 8.056, 19.838], [9.638, 7.579, 18.697], [1.437, 4.283, 23.853], [8.352, 7.948, 17.086], [9.454, 6.033, 22.088], [8.993, 2.099, 15.524], [2.452, 3.881, 16.571], [8.803, 1.052, 16.658], [7.967, 4.862, 14.579], [0.354, 2.494, 18.253], [3.518, 5.87, 15.125], [9.6, 10.13, 12.903], [7.421, 6.785, 16.69], [1.173, 3.462, 14.772], [9.663, 3.384, 16.168], [0.274, 0.796, 20.271], [6.307, 6.674, 17.822], [5.272, 2.402, 14.842], [6.712, 6.638, 10.804], [3.346, 3.99, 13.756], [6.824, 6.935, 15.309], [5.309, 8.811, 14.488], [7.442, 1.231, 11.299], [9.965, 1.517, 14.498]]}, "structure_after_r2SCAN": {"cell_angstrom": [10.5, 10.5, 29.0], "elements": "O O Si O O Si O Si Si O O O Si O O O O O O O O O O Si O O O O O Si Si O Si Si O O O O Si O O O O Si Si O Si Si Si O O Si Si O Si O O O Si O O O Si O Si O O Si O O O Si O O Hf O O O Hf O Hf O O O O O O Hf O O Hf O O O O O Hf O Hf O Hf O Hf O Hf Hf O Hf Hf Hf O Hf O O Hf O O Hf O Hf O Hf O O O O O O O O Hf Hf O Hf O O O O Hf O Hf O O O P O O Ca O Ca Ca P Ca O O O Ca O O O Ca O O", "tags": "1011100100000111101111000110011001011110001000101000001011010010000110101212212112111221121111211222112222122221212121221122122111121112222112121111111111111111111", "positions_angstrom": [[1.413, 6.552, 14.411], [4.267, 9.809, 8.704], [3.744, 1.153, 11.366], [4.014, 2.678, 11.781], [3.682, 8.331, 12.816], [1.011, 0.326, 6.657], [6.202, 9.382, 6.784], [6.588, 10.534, 11.826], [4.406, 6.244, 7.125], [1.91, 1.123, 5.555], [3.037, 5.492, 7.516], [6.726, 3.792, 5.096], [10.164, 8.204, 6.544], [1.285, 6.592, 9.663], [6.578, 10.432, 13.406], [2.892, 0.295, 12.477], [8.112, 4.876, 11.91], [7.624, 4.59, 7.514], [2.384, 9.158, 10.472], [5.119, 0.315, 11.201], [5.424, 4.879, 12.213], [2.929, 1.128, 9.97], [8.337, 10.475, 7.774], [10.288, 6.881, 9.085], [7.386, 8.302, 8.823], [1.812, 3.977, 9.232], [9.801, 0.261, 10.905], [5.408, 3.419, 7.378], [9.9, 5.67, 8.079], [2.562, 9.205, 12.107], [7.699, 7.896, 10.33], [10.489, 1.35, 7.362], [3.357, 1.663, 6.082], [1.645, 5.156, 10.311], [8.288, 2.269, 6.442], [0.337, 4.929, 11.176], [3.01, 5.145, 11.18], [7.396, 9.151, 11.315], [0.504, 7.628, 13.753], [9.252, 4.658, 5.592], [2.946, 2.609, 7.363], [0.332, 9.541, 5.931], [9.468, 7.839, 14.012], [2.288, 4.052, 7.691], [7.985, 3.82, 6.124], [8.599, 2.178, 9.078], [8.928, 1.533, 10.594], [4.647, 9.438, 7.163], [2.78, 10.178, 9.246], [0.233, 6.815, 5.909], [1.908, 10.267, 7.881], [6.268, 4.406, 8.367], [8.918, 1.454, 7.68], [4.84, 5.424, 5.76], [3.877, 4.238, 12.191], [10.433, 8.205, 8.158], [1.093, 8.833, 12.833], [6.491, 4.105, 9.933], [7.622, 9.087, 7.437], [9.209, 7.233, 10.274], [4.16, 0.255, 6.31], [5.475, 5.844, 8.334], [9.668, 4.218, 11.978], [4.175, 7.852, 6.916], [10.364, 5.351, 6.547], [8.543, 8.26, 6.384], [1.026, 4.237, 6.69], [6.677, 5.13, 11.179], [10.044, 4.512, 13.483], [4.233, 2.712, 5.166], [9.577, 2.772, 11.385], [5.255, 3.833, 5.781], [7.544, 3.528, 18.528], [5.842, 1.37, 23.442], [5.871, 2.941, 19.376], [5.845, 4.87, 23.451], [0.59, 1.368, 23.442], [7.046, 1.129, 19.175], [1.886, 10.111, 23.073], [9.622, 10.11, 17.998], [6.006, 6.801, 19.42], [8.612, 3.118, 21.682], [4.655, 1.336, 19.94], [4.599, 10.188, 17.743], [4.992, 4.943, 19.54], [8.283, 8.37, 23.494], [5.89, 6.617, 21.49], [3.479, 4.66, 17.805], [2.082, 4.789, 19.605], [5.886, 10.12, 21.484], [1.036, 6.595, 19.342], [1.956, 1.454, 19.164], [1.939, 8.45, 19.375], [4.63, 8.32, 19.794], [5.891, 3.127, 21.488], [3.464, 8.378, 15.693], [8.877, 4.878, 17.885], [0.638, 6.614, 21.49], [1.888, 3.114, 23.076], [5.842, 8.371, 23.443], [5.719, 10.116, 19.412], [7.197, 3.361, 14.528], [7.138, 10.117, 23.068], [3.358, 10.113, 21.682], [-0.776, 1.368, 21.968], [7.139, 3.116, 23.072], [7.446, 5.906, 16.481], [7.139, 6.617, 23.075], [1.887, 6.612, 23.077], [-0.776, 8.367, 21.969], [3.032, 8.364, 23.5], [3.247, 1.234, 17.343], [3.036, 4.862, 23.502], [4.25, 5.096, 16.088], [4.472, 8.364, 21.972], [-0.483, 8.294, 19.869], [3.361, 6.615, 21.689], [8.735, 1.503, 18.214], [0.59, 8.364, 23.445], [-0.773, 4.868, 21.972], [-0.354, 6.626, 17.741], [0.84, 10.155, 19.239], [8.283, 1.365, 23.493], [8.61, 10.118, 21.676], [7.842, 6.336, 18.957], [3.031, 1.359, 23.495], [0.641, 3.124, 21.489], [4.662, 2.826, 17.784], [1.973, 10.066, 17.457], [2.561, 6.556, 17.834], [3.31, 8.459, 17.581], [4.478, 4.867, 21.976], [3.775, 1.256, 15.493], [0.91, 3.174, 19.361], [-0.496, 4.889, 19.747], [3.363, 3.117, 21.688], [0.637, 10.115, 21.486], [8.286, 4.865, 23.496], [4.472, 1.365, 21.97], [7.157, 8.694, 19.339], [8.802, 8.174, 18.274], [0.594, 4.867, 23.45], [7.549, 8.397, 16.591], [8.611, 6.617, 21.686], [8.436, 2.696, 15.199], [2.084, 3.26, 17.251], [7.972, 1.762, 16.37], [8.254, 5.618, 14.208], [-0.509, 3.068, 17.967], [3.85, 6.702, 14.33], [9.13, 10.223, 13.06], [6.616, 7.206, 16.315], [1.248, 4.255, 15.021], [9.146, 3.98, 15.846], [-0.522, 1.369, 19.888], [5.477, 7.265, 17.427], [4.962, 3.225, 15.122], [6.711, 6.696, 10.813], [3.297, 4.33, 13.674], [6.072, 7.318, 14.904], [4.696, 9.865, 14.486], [7.469, 1.289, 11.313], [9.337, 1.852, 14.31]]}, "run_times": ["melt and quench of 2 cells with the learned potential PET-MAD, 64 runs (163 atoms): 2,156 to 5,299 s each on 4 vCPUs (AMD EPYC, Intel Xeon).", "r²SCAN relaxation, 128 runs (163 atoms): 114 to 1,486 s each on 16 vCPUs (AMD EPYC, Intel Xeon).", "HSE06 single point, 4 runs (163 atoms): 415 to 686 s each on 16 vCPUs (AMD EPYC, Intel Xeon)."]}